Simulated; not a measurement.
{"formula": "AgInP2Se6", "space_group": "P-31c", "property": "point defect", "of": {"defect": "Se vacancy"}, "method": {"name": "DD-RSH-CAM supercell at one k-point, with the atoms held where r²SCAN+rVV10 left them after a search in PBEsol, and corrected for its size", "program": "VASP 6.6.1, with our DFT code for the band gap and the permittivities, and pydefect 0.10.1 for the correction", "known_error": "Seven anion vacancies' levels were 0.2 eV from measured ones on average."}, "notes": ["Charges from +4 to 0 were calculated, in a supercell of 60 atoms whose images lie 11.2 Å apart. There, at one mean-value k-point, away from Γ, VASP relaxed five defect structures with PBEsol, and then, with r²SCAN+rVV10, the best at each charge that the defect held. A relaxation stops, often at its first step in the second functional, once it is predicted to gain under 4 meV more in the first or 8 meV in the second, and that gain is counted. One that runs out of steps may have up to 50 meV left. The size correction (after Kumagai and Oba) uses a static permittivity of 6.7 to 16.1 by axis.", "The remaining notes are on the crystal's structure and ground state.", "r²SCAN+rVV10 puts Cu's and Ag's filled d levels too high, so such a compound's gap is typically 0.6 to 1.1 eV too narrow, and can close."], "caution": "Some of these results are doubtful; see the notes after them.", "values": {"host_band_gap_eV": 1.76, "stable_charges": [0], "further_charges_may_be_stable": true, "transition_levels": []}, "structure": {"cell": {"a": 6.492, "c": 13.416}, "sites": [["Ag", "2c", "1/3", "2/3", 0.25], ["In", "2a", 0, 0, 0.25], ["P", "4f", "1/3", "2/3", 0.6656], ["Se", "12i", 0.0159, 0.3373, 0.6183]], "relaxed_in": "r²SCAN+rVV10", "starting_structure": "a measured one from the Crystallography Open Database"}, "ground_state": {"method": "r²SCAN+rVV10", "program": "our DFT code", "energy_above_hull_meV_per_atom": 0, "magnetic_order": "none"}, "notes_on_the_results": {"notes": ["VASP then ran DD-RSH-CAM on one of the defect's structures and on the perfect cell, with the atoms held. Those are the states that were stable in r²SCAN or might become so, and the hybrid hasn't tested any other charge. The valence-band top is the perfect cell's highest level, moved by r²SCAN's step from its k-point to the true top, and the gap of 1.8 eV is DD-RSH-CAM's by our DFT code. DD-RSH-CAM's share of exact exchange falls from 100% at short range to 13% at long range, which is the inverse of the crystal's electronic permittivity, and is half way between at 0.4 Å.", "The defect is neutral at every Fermi level, with no level found in the gap. No positive state was found to be stable in the gap. No negative state was found to be stable in the gap.", "Counting from the valence-band top, the study from r²SCAN+rVV10's energies, in HSE06's gap of 1.4 eV, has no level in the gap.", "At a charge of 0, its nearest P (at first 2.19 Å away) moves about 0.25 Å inwards.", "No run was made at a negative charge, since the search stops where PBEsol shows no level of the defect's own for more electrons, so such a state isn't ruled out."]}, "run_times": {"this_property": ["Our DFT code, r²SCAN DFPT permittivity and Born charges with their ground state (20 atoms, 75 k-points, further k-points of its own for the field's response): 7.2 min on 4 vCPUs (Intel Xeon 6975P-C).", "Our DFT code, RPA@r²SCAN dielectric matrix at one q-point with its ground state (20 atoms, 4 k-points, 2,043 empty bands, 150 eV screening cutoff): 1.8 min on 16 vCPUs (AMD EPYC).", "Our DFT code, DD-RSH-CAM single point (20 atoms, 48 k-points): 4.0 min on 16 vCPUs (AMD EPYC).", "Our DFT code, DD-RSH-CAM's screened stand-in single point with band energies (20 atoms, 48 k-points, bands at 2 k-points): 3.1 min on 32 vCPUs (AMD EPYC).", "Our DFT code, r²SCAN single point, 2 runs (20 atoms): 15 s (32 k-points) and 25 s (108 k-points) on 4 vCPUs (AMD EPYC).", "Our DFT code, r²SCAN single point with band energies, 5 runs (20 atoms, 75 k-points): from 8 s (bands at 15 k-points) to 16 s (bands at 55 k-points) on 16 vCPUs (AMD EPYC), summing to 51 s.", "Our DFT code, HSE06 single point with band energies (20 atoms, 48 k-points, bands at 2 k-points): 2.8 min on 32 vCPUs (AMD EPYC).", "Our DFT code, HSE06 single point (20 atoms, 48 k-points): 3.5 min on 16 vCPUs (AMD EPYC).", "Our DFT code, r²SCAN single point with band energies (20 atoms, 48 k-points, bands at 4 k-points): 24 s on 4 vCPUs (AMD EPYC).", "Our DFT code, r²SCAN DFPT Γ-point phonons, permittivity and Born charges with their ground state (20 atoms, 75 k-points, further k-points of its own for the field's response): 3.4 min on 16 vCPUs (AMD EPYC).", "pydefect, finite-size charge corrections, 4 runs: 2 s each on 4 vCPUs (AMD EPYC), summing to 8 s.", "Its runs, timed or not, include those on the perfect crystal, and the semilocal search for the defect's structures."]}}